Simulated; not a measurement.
{"formula": "La3As5O12", "space_group": "I-43m", "property": "relaxed structure and formation energy", "method": {"name": "r²SCAN", "program": "dft", "known_error": "On oxides and halides in our tests, it missed measured formation enthalpies by 0.07 eV per atom and volumes by 1% on average. Its competing phases and elements may have used any of our builds. Put on one zero, their energies agreed within 0.13 meV per atom in nine of ten, but about one magnetic run in fifty ended in another state."}, "notes": ["A learned potential took the relaxation's first steps, and DFT finished it. No distortion of lower symmetry was looked for, except any that an order of spins or orbitals brings, so the crystal may be unstable against one.", "The hull is built from a list of measured and predicted phases of these elements, in the same method. Most of those were relaxed by a learned potential and then loosely by DFT, which in a few left the potential's cell as it was.", "A label such as As1 counts that element's sites, in the structure's order.", "The formation energy is relative to double hcp La, black As (not its usual form) and O₂ molecules.", "The gap in r²SCAN is typically 20 to 30% too narrow, by our tests."], "values": {"formation_energy_eV_per_atom": -2.259, "energy_above_hull_meV_per_atom": 88, "cohesive_energy_eV_per_atom": 5.27, "band_gap_eV": 3.34, "gap_is_direct": false, "least_direct_gap_eV": 3.51, "density_g_per_cm3": 4.99, "volume_Å3_per_atom": 16.35, "magnetic_order": "none", "dimensions_of_bonding": 3, "is_polar": false, "nearest_neighbours_Å": {"As–O": 1.75, "La–O": 2.37}, "neighbours": {"La": "8 O (4 at 2.37 and 4 at 2.73 Å) [distorted LaO₈ triangular dodecahedron]", "As1": "3 O at 1.81 Å [AsO₃ trigonal pyramid]", "As2": "4 O (2 at 1.75 and 2 at 2.24 Å, the nearest two 103° apart)", "O1": "1 As at 1.75 Å and 2 La at 2.37 Å", "O2": "2 As at 1.81 and 2.24 Å (139° apart) and 2 La at 2.73 Å"}, "shortest_distances_of_other_pairs_Å": {"La–La": 3.87}, "lowest_mixture_of_other_formulas": [{"formula": "LaAsO4", "space_group": "P2_1/c", "share_of_atoms": 0.9, "formation_energy_eV_per_atom": -2.608, "structure_is_from": "the Materials Project"}, {"formula": "As", "share_of_atoms": 0.1}], "energy_above_that_mixture_meV_per_atom": 88}, "structure": {"cell": {"a": 10.937}, "sites": [["La", "12d", 0.25, 0.5, 0], ["As", "8c", 0.2556, 0.2556, 0.2556], ["As", "12e", 0.2852, 0, 0], ["O", "24g", 0.0883, 0.0883, 0.3854], ["O", "24g", 0.1421, 0.1421, 0.6745]], "relaxed_in": "r²SCAN", "before_relaxation": {"source": "a guess, made by putting other elements into a known structure and scaling its cell", "space_group": "I-43m", "cell": {"a": 10.944}, "sites": [["La", "12d", 0.25, 0.5, 0], ["As", "8c", 0.2492, 0.2492, 0.2492], ["As", "12e", 0.2785, 0, 0], ["O", "24g", 0.0969, 0.0969, 0.3888], ["O", "24g", 0.1367, 0.1367, 0.6696]]}}, "notes_on_the_results": {"notes": ["Through its 8 O, La shares edges with 4 La and 4 As, and corners with 4 As. Through its 3 O, As1 shares corners with 6 La and 3 As (As–O–As 139°). Through its 4 O, As2 shares edges with 4 La, and corners with 2 As (As–O–As 139°).", "Another structure of this formula, one built by analogy with a form of Gd₃As₅O₁₂, in space group R3m, lies 14 meV per atom below the crystal. That structure has a formation energy of −2.273 eV per atom and 16.5 Å³ per atom, and is listed with 40 atoms in its primitive cell. On its own mesh of k-points, that structure's gap is 3.3 eV in r²SCAN.", "No moments survive from a start with parallel spins.", "The band gap is indirect, from a point near k = (0.2, 0.2, 0.13) to H. The least direct gap lies at a point near k = (0.87, 0.07, 0). Here k is in the reciprocal axes of the conventional cell."]}, "run_times": {"relaxation_and_ground_state": ["The learned potential PET-MAD, first guess at the structure, which DFT may not use (40 atoms): 12 s on 4 vCPUs (Intel Xeon).", "r²SCAN single point, 2 runs (40 atoms): 17 s (4×4×4 k-mesh) and 50 s (3×3×3 k-mesh, spin-polarised) on 4 vCPUs (AMD EPYC).", "r²SCAN relaxation (40 atoms, 3×3×3 k-mesh, 5 steps): 15 s on 16 vCPUs (AMD EPYC).", "r²SCAN single point with band energies, 3 runs (40 atoms, 3×3×3 k-mesh): from 19 s (bands at 12 k-points) to 22 s (bands at 23 k-points) on 16 vCPUs (AMD EPYC), summing to 62 s.", "Together these used 26 vCPU-minutes."]}}